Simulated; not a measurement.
{"formula": "InGaVF6", "space_group": "P312", "property": "altermagnetism and spin splitting", "method": {"name": "r²SCAN+U (U = 1 eV on V)", "program": "dft", "known_error": "Its classing of a given order agreed with a second analysis for all 137 antiferromagnets in our tests, so it is as sure as the calculated order and structure."}, "notes": ["These values belong to the calculated collinear order, which may well not be the real one, and another order would have others.", "The remaining notes are on the crystal's structure and ground state.", "In our tests on five chlorides and bromides, the gap in r²SCAN with a U was up to 1.5 eV too narrow. We have tested no fluoride, whose gap may be several eV too narrow.", "r²SCAN+U can choose the wrong magnetic order, or give one to a crystal that really has none."], "caution": "The crystal's structure or ground state is in some doubt; see the notes after the results.", "structure": {"cell": {"a": 5.356, "c": 5.915}, "sites": [["In", "1a", 0, 0, 0], ["Ga", "1d", "1/3", "2/3", 0.5], ["V", "1f", "2/3", "1/3", 0.5], ["F", "6l", 0.0262, 0.384, 0.3212]], "relaxed_in": "r²SCAN+U (U = 1 eV on V)", "starting_structure": "a calculated one from the Alexandria database"}, "values": {"is_altermagnet": false, "largest_spin_moment_within_a_sphere_μB": 2.29}, "ground_state": {"method": "r²SCAN+U", "program": "dft", "energy_above_hull_meV_per_atom": 40, "magnetic_order": "antiferromagnetic", "kind_of_order_is_decided_in_this_method": false}, "notes_on_the_results": {"notes": ["In the calculated order, spins are opposed in 2/3 of the V–V pairs at 5.36 Å and in all at 5.92 Å. The real crystal's pattern can be another.", "It isn't an altermagnet, since a translation takes one spin's atoms to the other's, which makes the two spins' bands the same at every k-point. None of the orders that were searched is one.", "The remaining notes are on the crystal's structure and ground state.", "The magnetic order is undecided, since the lowest states are too close to rank with confidence.", "The gap depends on the order: in r²SCAN+U and on the same k-points, another state, with a net moment of 3.0 μB per formula unit, has a gap that is 0.07 eV narrower."]}}